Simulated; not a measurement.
{"formula": "In2GaAlTe4", "space_group": "C2", "property": "Seebeck coefficient against doping and temperature", "of": {"carriers": "electrons"}, "method": {"name": "Boltzmann equation at a constant relaxation time, on r²SCAN's bands with spin–orbit coupling and without rVV10", "program": "The DFT code and BoltzTraP2 26.3.1", "known_error": "In our tests on 18 doped crystals with gaps under 1 eV in r²SCAN, it missed 76 measured coefficients by 24 μV/K in the median, and nine in ten by under 100."}, "notes": ["BoltzTraP2 interpolated the bands from 825 k-points that symmetry leaves distinct, and misses further points near the edges by about 2 meV.", "The undoped values hang on the gap, and the coefficient above all on the assumption that electrons and holes have the same relaxation time. At 300 K they hold only for a perfect crystal, since a real one's defects can outnumber so few carriers.", "Each mass is that of one parabolic band with as many electrons and the same conductivity or Seebeck coefficient. Those are of the electrons alone, and count the undoped crystal's own among them.", "While one sign of carrier conducts, the coefficient depends on how the relaxation time changes with energy, and not on its length. The second set of values has scattering in proportion to the density of states, which in doped crystals missed measurements by more, nearly always falling short, and sometimes had the wrong sign.", "The highest power factor is sought among the dopings of 10¹⁷ to 10²¹ per cm³ that give the coefficient the carriers' own sign, and leave the Fermi level within 0.5 eV of the gap.", "Doping only moves the Fermi level in the static crystal's bands, which is crude at 10²¹ per cm³. Phonon drag and polarons are left out, and whether the crystal can be so doped or so heated isn't calculated.", "The remaining notes are on the crystal's structure and ground state.", "Without spin–orbit coupling, a narrow gap in r²SCAN+rVV10 of a compound of Sb, Te, Hg or Tl can be too wide as well as too narrow."], "caution": "Some of these results are doubtful; see the notes after them.", "values": {"net_doping_per_cm3": [1e+18, 1e+19, 1e+20, 1e+21], "seebeck_coefficient_microvolt_per_K": {"300 K": [-554, -361, -195, -55], "600 K": [-364, -455, -275, -92], "900 K": [-185, -273, -302, -115]}, "seebeck_coefficient_with_scattering_by_density_of_states_microvolt_per_K": {"300 K": [-432, -241, -100, -55], "600 K": [-297, -373, -209, -92], "900 K": [-146, -228, -265, -117]}, "seebeck_coefficient_by_axis_microvolt_per_K": {"best conducting": {"300 K": [-562, -368, -201, -58], "600 K": [-527, -469, -280, -95], "900 K": [-374, -396, -311, -118]}, "second": {"300 K": [-517, -324, -156, -23], "600 K": [86, -366, -227, -50], "900 K": [323, 131, -220, -78]}, "third": {"300 K": [-508, -315, -152, -31], "600 K": [262, -322, -228, -56], "900 K": [236, 249, -191, -82]}}, "conductivity_over_relaxation_time_1e18_per_ohm_m_s": {"300 K": [0.082, 0.82, 8.0, 72], "600 K": [0.19, 0.78, 7.5, 68], "900 K": [1.4, 1.7, 7.2, 64]}, "conductivity_over_relaxation_time_by_axis_1e18_per_ohm_m_s": {"best conducting": {"300 K": [0.21, 2.1, 21, 200], "600 K": [0.44, 2.1, 20, 190], "900 K": [3.0, 4.0, 20, 180]}, "second": {"300 K": [0.024, 0.23, 2.0, 9.5], "600 K": [0.067, 0.16, 1.4, 8.2], "900 K": [0.63, 0.53, 1.2, 7.2]}, "third": {"300 K": [0.017, 0.16, 1.3, 6.5], "600 K": [0.067, 0.11, 0.94, 5.7], "900 K": [0.59, 0.52, 0.81, 5.0]}}, "undoped_seebeck_coefficient_microvolt_per_K": {"300 K": -357, "600 K": -236, "900 K": -173}, "undoped_seebeck_coefficient_with_scattering_by_density_of_states_microvolt_per_K": {"300 K": -417, "600 K": -182, "900 K": -135}, "undoped_seebeck_coefficient_by_axis_microvolt_per_K": {"best conducting": {"300 K": -726, "600 K": -484, "900 K": -370}, "second": {"300 K": 532, "600 K": 381, "900 K": 329}, "third": {"300 K": 165, "600 K": 249, "900 K": 246}}, "undoped_conductivity_over_relaxation_time_1e18_per_ohm_m_s": {"300 K": 0.00051, "600 K": 0.16, "900 K": 1.4}, "undoped_conductivity_over_relaxation_time_by_axis_1e18_per_ohm_m_s": {"best conducting": {"300 K": 0.001, "600 K": 0.34, "900 K": 2.9}, "second": {"300 K": 0.00028, "600 K": 0.079, "900 K": 0.65}, "third": {"300 K": 0.00023, "600 K": 0.073, "900 K": 0.6}}, "undoped_carriers_of_each_sign_per_cm3": {"300 K": 4100000000000000.0, "600 K": 1.5e+18, "900 K": 1.3e+19}, "fermi_level_above_the_conduction_band_bottom_eV": {"300 K": [-0.09, -0.02, 0.05, 0.19], "600 K": [-0.21, -0.13, 0.0, 0.18], "900 K": [-0.23, -0.2, -0.07, 0.17]}, "conductivity_mass_in_electron_masses": {"300 K": [0.34, 0.34, 0.35, 0.39], "600 K": [0.37, 0.37, 0.38, 0.41], "900 K": [0.4, 0.4, 0.4, 0.44]}, "seebeck_mass_in_electron_masses": {"300 K": [1.6, 1.6, 2.0, 1.9], "600 K": [1.9, 1.9, 1.9, 1.6], "900 K": [1.7, 1.7, 1.7, 1.4]}, "highest_power_factor_over_relaxation_time_1e10_W_per_m_K2_s": {"300 K": 38, "600 K": 79, "900 K": 100}, "doping_at_that_power_factor_per_cm3": {"300 K": 3e+20, "600 K": 4e+20, "900 K": 5e+20}, "seebeck_coefficient_at_that_power_factor_microvolt_per_K": {"300 K": -123, "600 K": -165, "900 K": -177}, "gap_of_these_bands_eV": 0.46}, "structure": {"cell": {"a": 8.89, "b": 10.439, "c": 7.126, "beta": 128.2}, "sites": [["In", "2a", 0, 0, 0], ["In", "2b", 0, 0.2508, 0.5], ["Ga", "2a", 0, 0.4194, 0], ["Al", "2b", 0, 0.6703, 0.5], ["Te", "4c", 0.2071, 0.5295, 0.429], ["Te", "4c", 0.2175, 0.7795, 0.9253]], "relaxed_in": "r²SCAN+rVV10", "starting_structure": "a calculated one from the Alexandria database"}, "ground_state": {"method": "r²SCAN+rVV10", "program": "dft", "energy_above_hull_meV_per_atom": 118, "magnetic_order": "none"}, "notes_on_the_results": {"notes": ["The undoped crystal's own electrons and holes change the coefficient by 10 μV/K or more up to 10¹⁹ per cm³ at 600 K and up to 10¹⁹ at 900 K, and the second set's often at heavier doping and lower temperature too. Those values hang on the gap, and on giving electrons and holes the same relaxation time. r²SCAN usually makes a gap too narrow. HSE06 gives these bands a gap of 0.70 eV.", "The bands have a gap of 0.46 eV, against a gap of 0.54 eV without spin–orbit coupling.", "Within 0.3 eV of their bottom, the conduction bands have minima at a point near k = (0.03, 0.56, −0.28) (4 valleys, in one spin–orbit branch), at a point near k = (0.74, 0.01, −0.61) (2 valleys, in one spin–orbit branch, 0.04 eV higher), at a point near k = (0.08, 0.64, −0.31) (4 valleys, in one spin–orbit branch, 0.06 eV higher) and at a point near k = (0.32, 0.01, 0.11) (2 valleys, in one spin–orbit branch, 0.06 eV higher). Here k is in the reciprocal axes of the conventional cell. Valleys with a barrier of under 15 meV between them count as one. Where the coupling parts the spins, a valley that is named for a point may lie beside it.", "The values without an axis are for grains of all orientations side by side. In so low a symmetry the axes are the conductivity's principal ones, which are found anew at each doping and temperature. It can conduct under 5% as well along the second and along the third as it does at best, so the coefficient there is of little use, and a few carriers of the other sign can set it."]}, "run_times": {"this_property": ["r²SCAN single point, 2 runs (8 atoms): 9 s (36 k-points) and 22 s (168 k-points) on 4 vCPUs (AMD EPYC).", "r²SCAN single point with band energies (8 atoms, 90 k-points, bands at 148 k-points): 17 s on 16 vCPUs (AMD EPYC).", "r²SCAN single point with band energies, 2 runs (8 atoms, 90 k-points): 26 s (bands at 52 k-points) and 31 s (bands at 67 k-points) on 4 vCPUs (AMD EPYC).", "r²SCAN+SOC single point with band energies, 4 runs (8 atoms, 72 k-points): from 34 s (bands at 54 k-points) to 2.2 min (bands at 269 k-points) on 16 vCPUs (Intel Xeon), summing to 6.4 min.", "BoltzTraP2, band interpolation and Boltzmann transport (8 atoms, 10 bands, 825 irreducible k-points): 30 s on 4 vCPUs (Intel Xeon).", "BoltzTraP2, band interpolation and search for valleys (8 atoms, 10 bands, 825 irreducible k-points): 27 s on 4 vCPUs (Intel Xeon).", "Together these used 2.0 vCPU-hours."]}}